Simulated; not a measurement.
{"formula": "MgHgSn2P4", "space_group": "I-4", "property": "self-trapping of a carrier as a small polaron", "of": {"carrier": "hole"}, "method": {"name": "r²SCAN+rVV10 supercell at one k-point, searched from several distortions in PBEsol, with the carrier's self-interaction avoided by taking its energy from an orbital of the distorted, neutral cell and its forces from a run with a twentieth of it", "program": "VASP 6.6.1, with our DFT code for the permittivities", "known_error": "In 34 cases in oxides and halides, of which only three were free holes, it agreed with measurement on whether a carrier traps itself."}, "notes": ["A starting distortion around a single atom was calculated for P, and for no other element.", "Only a few of the crystal's bonds and sites were distorted, so a trap elsewhere isn't ruled out.", "The values leave out spin–orbit coupling.", "The remaining notes are on the crystal's structure and ground state.", "Without spin–orbit coupling, a narrow gap in r²SCAN+rVV10 of a compound of Sb, Te, Hg or Tl can be too wide as well as too narrow."], "structure": {"cell": {"a": 5.889, "c": 11.505}, "sites": [["Mg", "2a", 0, 0, 0], ["Hg", "2c", 0, 0.5, 0.25], ["Sn", "2b", 0, 0, 0.5], ["Sn", "2d", 0, 0.5, 0.75], ["P", "8g", 0.2457, 0.2527, 0.6237]], "relaxed_in": "r²SCAN+rVV10", "starting_structure": "a calculated one from the Open Quantum Materials Database"}, "values": {"trapping_energy_eV": 0.0}, "ground_state": {"method": "r²SCAN+rVV10", "program": "our DFT code", "energy_above_hull_meV_per_atom": 43, "magnetic_order": "none"}, "notes_on_the_results": {"notes": ["The supercell has 48 atoms, and its images lie 10.9 Å apart. In that cell, at one mean-value k-point, away from Γ, VASP relaxed one starting distortion with PBEsol, in which it never bound the hole, and then that one with r²SCAN+rVV10. In r²SCAN+rVV10, at that k-point, the undistorted cell's highest filled orbital is 71% on P, 14% on Hg and 13% on Sn, counting only what lies within spheres about the atoms.", "No self-trapped hole was found. From the likeliest starting structure it spread too far to count as localised in both functionals, even when the forces that it exerts on the atoms were artificially increased. So the trapping energy is given as 0. A large polaron, wider than the cell, isn't ruled out."]}, "run_times": {"this_property": ["Our DFT code, r²SCAN single point, 2 runs (8 atoms): 6 s (4×4×4 k-mesh) and 10 s (200 k-points) on 4 vCPUs (AMD EPYC).", "Our DFT code, r²SCAN single point with band energies, 2 runs (8 atoms, 4×4×4 k-mesh): 6 s (bands at 18 k-points) and 11 s (bands at 62 k-points) on 4 vCPUs (AMD EPYC).", "Our DFT code, r²SCAN DFPT Γ-point phonons, permittivity and Born charges with their ground state (8 atoms, 128 k-points, 9×9×9 k-mesh for the density and further k-points of its own for the field's response): 85 s on 16 vCPUs (Intel Xeon)."]}}